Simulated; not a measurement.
{"formula": "Fe2CrSi", "space_group": "Fm-3m", "property": "surface energy and band edges", "of": {"face": "(1 1 1)", "terminations": ["Cr, with Fe at 0.80 Å beneath it as cut", "Fe, with Si at 0.80 Å beneath it as cut"]}, "method": {"name": "r²SCAN on a slab", "program": "dft"}, "notes": ["The cut breaks 29.9 Fe–Cr (2.41 Å), 22.4 Cr–Si (2.78 Å) and 15.0 Fe–Si (2.41 Å) bonds per nm², besides 22.4 Fe–Fe (2.78 Å) contacts, for the two new faces together.", "The slab's two sides differ, so its energy and stress are their means, and any pair of numbers is in the order of the terminations.", "The slab is bare and stoichiometric. A learned potential (PET-OMat) chose its cut and starting positions, from which r²SCAN relaxed it, with its middle held.", "The remaining notes are on the crystal's structure and ground state.", "r²SCAN puts the magnetic metals Cr, Fe and Co too low in energy beside many of their compounds, so one that has been made can seem unstable, most of all where that element is among its competing phases.", "In an intermetallic compound, boride, carbide or silicide of a transition metal, the gap in r²SCAN can be too wide as well as too narrow.", "r²SCAN can choose the wrong magnetic order, or give one to a crystal that really has none."], "caution": "Some of these results are doubtful; see the notes after them.", "structure": {"cell": {"a": 5.558}, "sites": [["Fe", "8c", 0.25, 0.25, 0.25], ["Cr", "4a", 0, 0, 0], ["Si", "4b", 0.5, 0.5, 0.5]], "relaxed_in": "r²SCAN", "starting_structure": "a calculated one from the Materials Cloud three-dimensional crystals database, as copied in the data set Massive Atomic Diversity", "slab": {"atoms": 48, "thickness_A": 19.3, "surface_cell": {"a": 3.93, "b": 6.81, "gamma": 90.0}}}, "values": {"mean_surface_energy_J_per_m2": null, "ionisation_energy_eV": null, "electron_affinity_eV": null}, "ground_state": {"method": "r²SCAN", "program": "dft", "energy_above_hull_meV_per_atom": 123, "magnetic_order": "antiferromagnetic"}, "notes_on_the_results": {"notes": ["Those differ slightly, which adds to the error of any difference between the runs, and can by itself fail a check.", "The slab, or the cell that it's set against, may not have kept the crystal's state of spins and orbitals. So its figures are unreliable, and none is given as a value."], "on_the_method": {"known_error": "None applies, since it gives no value."}}, "run_times": {"this_property": ["The learned potential PET-OMat, first guess at the structure, which DFT may not use (8 atoms): 7 s on 4 vCPUs (AMD EPYC).", "The learned potential PET-OMat, screening and relaxations of candidate slabs, 3 runs (at most 96 atoms): from 32 s (1 face) to 75 s (7 faces) on 16 vCPUs, summing to 2.6 min.", "r²SCAN relaxation in a fixed cell, 15 runs (spin-polarised, cell with vacuum): from 43 s (24 atoms, 100 k-points, 4 steps) to 25 min (96 atoms, 30 k-points, 8 steps) on 16 vCPUs (AMD EPYC), summing to 78 min.", "r²SCAN single point, 22 runs (spin-polarised): from 19 s (8 atoms, 2,352 k-points) to 19 min (96 atoms, 56 k-points, cell with vacuum) on 16 vCPUs, summing to 93 min.", "r²SCAN single point, 4 runs (spin-polarised): from 15 s (8 atoms, 448 k-points) to 71 s (24 atoms, 24 k-points, cell with vacuum) on 4 vCPUs (AMD EPYC), summing to 3.0 min.", "HSE06 single point with band energies (8 atoms, 72 k-points, bands at 5 k-points, spin-polarised): 15 s on 16 vCPUs (AMD EPYC).", "r²SCAN single point with band energies, 2 runs (8 atoms, bands at 1 k-point, spin-polarised): 7 s (72 k-points) and 10 s (216 k-points) on 4 vCPUs (AMD EPYC).", "HSE06 single point, 4 runs (spin-polarised, cell with vacuum): from 8.5 min (32 atoms, 18 k-points) to 19 min (24 atoms, 36 k-points) on 16 vCPUs (AMD EPYC), summing to 50 min.", "HSE06 single point (64 atoms, 12 k-points, spin-polarised, cell with vacuum): 16 min on 32 vCPUs (AMD EPYC).", "r²SCAN single point (32 atoms, 64 k-points, spin-polarised, cell with vacuum): 25 min on 16 vCPUs (AMD EPYC).", "Together these used 75 vCPU-hours.", "These runs were for 5 cuts of its faces together."]}}